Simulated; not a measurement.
{"formula": "LaTmO3", "space_group": "Pnma", "property": "point defect", "of": {"defect": "La on Tm's site"}, "method": {"name": "DD-RSH-CAM supercell at one k-point, with the atoms held where r²SCAN left them after a search in PBEsol, and corrected for its size", "program": "VASP 6.6.1, with our DFT code for the band gap and the permittivities, and pydefect 0.10.1 for the correction"}, "notes": ["Charges from +2 to −4 were calculated, in a supercell of 80 atoms whose images lie 11.7 Å apart. There, at one mean-value k-point, away from Γ, VASP relaxed 30 defect structures with PBEsol, and then, with r²SCAN, the best at each charge that the defect held. A relaxation stops, often at its first step in the second functional, once it is predicted to gain under 4 meV more in the first or 8 meV in the second, and that gain is counted. One that runs out of steps may have up to 50 meV left. The size correction (after Kumagai and Oba) uses a static permittivity of 27 to 38 by axis.", "Where La has a partly filled d or f shell, its levels are less sure, since its structures and spins come from semilocal functionals, and a hybrid too can misplace such a shell. Much of the conduction-band bottom lies on La, whose 4f levels r²SCAN misplaces, so the defect's levels are less sure than usual.", "The remaining notes are on the crystal's structure and ground state.", "Tm is calculated as trivalent, with its 4f electrons held in the core, so their moment and levels are left out. Its PAW file is pslibrary's, regenerated with an added f projector that was set by agreement with VASP.", "Tm's empty 4f level may really lie below the conduction band, and narrow the gap.", "The gap in r²SCAN is usually too narrow, unless a real 4f level lies inside it."], "caution": "Some of these results are doubtful; see the notes after them.", "values": {"host_band_gap_eV": 7.75, "stable_charges": null, "transition_levels": [{"charges": "+2/0", "above_valence_band_eV": null, "below_conduction_band_eV": null}, {"charges": "0/-1", "above_valence_band_eV": 6.29, "below_conduction_band_eV": 1.46}, {"charges": "-1/-2", "above_valence_band_eV": 6.47, "below_conduction_band_eV": 1.27}, {"charges": "-2/-3", "above_valence_band_eV": 6.54, "below_conduction_band_eV": 1.21}, {"charges": "-3/-4", "above_valence_band_eV": 6.85, "below_conduction_band_eV": 0.9}]}, "structure": {"cell": {"a": 6.017, "b": 8.394, "c": 5.828}, "sites": [["La", "4c", 0.0487, 0.25, 0.4854], ["Tm", "4a", 0, 0, 0], ["O", "4c", 0.4485, 0.25, 0.6212], ["O", "8d", 0.196, 0.5645, 0.6944]], "relaxed_in": "r²SCAN", "starting_structure": "a calculated one from the Materials Project"}, "ground_state": {"method": "r²SCAN", "program": "our DFT code", "energy_above_hull_meV_per_atom": 0, "magnetic_order_without_4f_moments": "none"}, "notes_on_the_results": {"notes": ["VASP then ran DD-RSH-CAM on seven of the defect's structures and on the perfect cell, with the atoms held. Those are the states that were stable in r²SCAN or might become so, with any other spin that lay lowest in PBEsol but that neither of the two could hold, and the hybrid hasn't tested any other charge. The valence-band top is the perfect cell's highest level, moved by r²SCAN's step from its k-point to the true top, and the gap of 7.7 eV is DD-RSH-CAM's by our DFT code. The 4f electrons of Tm are held in the core, so any band edge, level or trapping that they would bring is left out. DD-RSH-CAM's share of exact exchange falls from 100% at short range to 24% at long range, which is the inverse of the crystal's electronic permittivity, and is half way between at 0.3 Å.", "The study in r²SCAN has these doubts. A hole traps itself beside it by 0.57 eV, and in the perfect crystal by 0.45 eV, so the defect hardly binds it, and the energy and levels at a charge of +1 aren't counted. Whether a charge more positive than 0 is stable isn't known, since that turns on an energy that this method can't give. The hybrid ran only on its structures, so a level beside a charge of +1 isn't settled here either.", "As the Fermi level rises through the gap, the defect's charge seems to go from +2 to 0, then −1, then −2, then −3, then −4. (+2/0) isn't settled, and came out 1.32 eV above the valence-band top and 6.43 eV below the conduction-band bottom. It takes more than one electron at once (negative U), and there the charge +1 lies 0.27 eV higher. (0/−1) lies 6.29 eV above the valence-band top and 1.46 eV below the conduction-band bottom. (−1/−2) lies 6.47 eV above the valence-band top and 1.27 eV below the conduction-band bottom. (−2/−3) lies 6.54 eV above the valence-band top and 1.21 eV below the conduction-band bottom. (−3/−4) lies 6.85 eV above the valence-band top and 0.90 eV below the conduction-band bottom.", "Counting from the valence-band top, the study from r²SCAN's energies, in HSE06's gap of 6.4 eV, has (+2/+1) unsettled at 0.10 eV; (+1/0) at 0.57 eV; (0/−1) at 5.42 eV; (−1/−2) at 5.52 eV; (−2/−3) at 5.61 eV; (−3/−4) at 5.81 eV. That puts (+1/0) 5.87 eV, (0/−1) 1.03 eV, (−1/−2) 0.93 eV, (−2/−3) 0.84 eV and (−3/−4) 0.63 eV below HSE06's conduction-band bottom. That study's energy at a charge of +1 isn't plain r²SCAN's, whose self-interaction tends to spread a carrier. The trapped hole's energy is taken from its orbital, as calculated in the same structure without that carrier. Not all of that study's levels are settled.", "At a charge of 0, it has 6 O at 2.33 to 2.39 Å, where Tm had 6 O at 2.20 to 2.24 Å. At a charge of −1, with one unpaired electron and 77% of the atoms' spin on two La and one Tm, it has 6 O at 2.36 to 2.47 Å, where Tm had 6 O at 2.20 to 2.24 Å, and one O atom has moved 0.9 Å off its site. At a charge of −2, with two unpaired electrons and 73% of the atoms' spin on three La and one Tm, it has 6 O at 2.38 to 2.51 Å, where Tm had 6 O at 2.20 to 2.24 Å, and lies 0.3 Å off the site, and one O atom has moved 1.0 Å off its site. At a charge of +2, it has 6 O at 2.24 to 2.46 Å, where Tm had 6 O at 2.20 to 2.24 Å, and 2 O atoms have moved 0.9 to 1.1 Å off their sites, and two O have formed a bond of 1.51 Å. At a charge of −3, with one unpaired electron and 68% of the atoms' spin on two La and one Tm, it has 6 O at 2.40 to 2.56 Å, where Tm had 6 O at 2.20 to 2.24 Å, and lies 0.3 Å off the site, and one O atom has moved 1.3 Å off its site.", "At a charge of +2, DD-RSH-CAM leaves a force of 1.2 eV/Å, net of any in the perfect cell, on an atom, so that state might gain up to some tenths of an eV by relaxing. With self-interaction taken out, the study in r²SCAN traps a hole 0.57 eV from the valence-band top, at a charge of +1. Methods can differ by half an eV or more on such a carrier, even on one structure.", "Each charge's spin was chosen at a k-point that splits degenerate levels, and in PBEsol unless another came close there, so a higher one may be the true one. An electron that might trap itself beside it wasn't sought. This La has its usual valence at a charge of 0, so at −2, −3 and −4 the last electrons may be trapped on the host's atoms beside it. This La has no valence electron left to give once the defect's charge is 0, so at +2 the further holes are on the host's atoms. Only the nearest neighbours are listed, so longer bonds may be left out.", "In r²SCAN another spin lay about as low at a charge of −2 and −4. The hybrid may not have been run with that spin, so such a charge may be more stable than it seems here.", "The charges −1 and −2 are stable by 0.09 eV at most, which is within this method's error, so they may not all be stable. In our tests on nine oxides of Zn, Cd or main-group metals, DD-RSH-CAM's gap was always wider than the measured one, by 0.7 eV on average. So this gap may be too wide, and levels may lie nearer one edge or both than is given.", "The remaining notes are on the crystal's structure and ground state.", "Learned potentials relaxed some other structures of this formula and put them higher, and DFT didn't calculate them, so one may still be lower."], "on_the_method": {"known_error": "This sort of defect wasn't checked systematically, but donors' levels deeper than 0.1 eV were 0.4 eV from measured ones on average, and anion vacancies' 0.2 eV."}}, "run_times": {"this_property": ["Our DFT code, r²SCAN DFPT permittivity and Born charges with their ground state (20 atoms, 36 k-points, 144-point k-mesh for the field's response in a reduced basis): 9.3 min on 4 vCPUs (Intel Xeon Platinum 8488C).", "Our DFT code, RPA@r²SCAN dielectric matrix at one q-point with its ground state (20 atoms, 2 k-points, 1,228 empty bands, 150 eV screening cutoff): 17 s on 16 vCPUs (AMD EPYC).", "Our DFT code, DD-RSH-CAM single point (20 atoms, 24 k-points): 72 s on 16 vCPUs (Intel Xeon Platinum 8488C).", "Our DFT code, DD-RSH-CAM's screened stand-in single point with band energies (20 atoms, 24 k-points, bands at 2 k-points): 1.8 min on 16 vCPUs (Intel Xeon).", "Our DFT code, r²SCAN single point (20 atoms, 36 k-points): 16 s on 4 vCPUs (Intel Xeon Platinum 8259CL).", "Our DFT code, HSE06 single point with band energies (20 atoms, 24 k-points, bands at 2 k-points): 2.2 min on 16 vCPUs (Intel Xeon).", "Our DFT code, r²SCAN single point with band energies (20 atoms, 64 k-points, bands at 4 k-points): 24 s on 4 vCPUs (Intel Xeon 6975P-C).", "Our DFT code, r²SCAN DFPT Γ-point phonons, permittivity and Born charges with their ground state (20 atoms, 36 k-points, 144-point k-mesh for the field's response in a reduced basis): 3.9 min on 16 vCPUs (AMD EPYC).", "pydefect, finite-size charge corrections, 44 runs: 2 to 5 s each on 4 vCPUs, summing to 1.9 min.", "Its runs, timed or not, include those on the perfect crystal, and the semilocal search for the defect's structures."]}}